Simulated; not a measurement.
{"formula": "Sc2Co5NiB2", "space_group": "P4/mbm", "property": "a calculation that gave no result", "of": {"calculation": "magnetocrystalline anisotropy", "settings": {"functional": "r2SCAN", "self-consistent": false}}, "method": {"name": "magnetocrystalline anisotropy, for the crystal as relaxed in r²SCAN", "program": "dft"}, "notes": ["The remaining notes are on the crystal's structure and ground state.", "r²SCAN puts the magnetic metals Cr, Fe and Co too low in energy beside many of their compounds, so one that has been made can seem unstable, most of all where that element is among its competing phases.", "r²SCAN can give a metal moments that are too large, or that the real one lacks, and can choose the wrong order."], "caution": "The crystal's structure or ground state is in some doubt; see the notes after the results.", "structure": {"cell": {"a": 8.627, "c": 2.93}, "sites": [["Sc", "4g", 0.1761, 0.6761, 0], ["Co", "2c", 0, 0.5, 0.5], ["Co", "8j", 0.068, 0.2179, 0.5], ["Ni", "2a", 0, 0, 0], ["B", "4g", 0.3785, 0.8785, 0]], "relaxed_in": "r²SCAN", "starting_structure": "a calculated one from the Alexandria database"}, "ground_state": {"method": "r²SCAN", "program": "dft", "energy_above_hull_meV_per_atom": 79, "magnetic_order": "ferrimagnetic", "kind_of_order_is_decided_in_this_method": false}, "notes_on_the_results": {"notes": ["The anisotropy is not settled, since in r²SCAN the spins don't keep the calculated order.", "The remaining notes are on the crystal's structure and ground state.", "The magnetic order is undecided, since the lowest states are too close to rank with confidence."]}, "run_times": {"this_calculation": ["r²SCAN single point with force-theorem magnetic anisotropy (20 atoms, 162 k-points, spin-polarised): 96 s on 16 vCPUs (Intel Xeon)."]}}